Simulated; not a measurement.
{"formula": "Hf4MnCu", "space_group": "P4/mmm", "property": "optical response and colour of a metal", "method": {"name": "r²SCAN", "program": "dft", "known_error": "In our tests on 21 metals, its reflectance near 633 nm missed the measured one by 4 percentage points in the median, but by 19 to 28 in copper, TiN and AuAl₂, and in an earlier test by 38 in VN."}, "notes": ["The spectrum is that of independent particles, without local fields or spin–orbit coupling. The free electrons' damping isn't calculated, but taken as 0.1 eV. The transitions between bands are smeared by 0.1 eV, and their lifetimes, which would smooth peaks and dips, are left out.", "A reflectance is a flat surface's at normal incidence, and the colour is that of its mirror reflection in daylight. They and ε are means over polarisations. The film is free-standing and has that mean ε, and the sunlight is AM1.5G. The sphere is far smaller than the wavelength, and a value for a range is a mean over photon energy.", "These are the figures of the magnetic order that is given, and can change much with that order. The plasma energy and colour can be far off if the moments are false.", "The lowest plasmon is taken as the first energy at which ε₁ rises through zero with an ε₂ under 2, or under 5 if that zero is sharp. The strongest peak of energy loss can lie far higher. Over 8 eV ε₁ often grazes zero, so the plasmon can be many eV wide, and another zero could have counted. Its energy hasn't been tested against measurement.", "The remaining notes are on the crystal's structure and ground state.", "r²SCAN can give a metal moments that are too large, or that the real one lacks, and can choose the wrong order."], "values": {"unscreened_plasma_energy_of_free_electrons_eV": 3.46, "least_unscreened_plasma_energy_over_polarisations_eV": 2.44, "polarisation_of_plasmon_and_onset": "across c", "lowest_plasmon_eV": 16.31, "interband_onset_eV": null, "reflectance_percent": {"450 nm": 50, "550 nm": 51, "633 nm": 55, "650 nm": 55}, "permittivity_at_633_nm": {"ε1": -1.8, "ε2": 20}, "interband_ε2": {"0.5 eV": 75, "0.75 eV": 52, "1 eV": 40, "1.25 eV": 31, "1.5 eV": 25, "2 eV": 19, "3 eV": 16, "5 eV": 9.4}, "plasmonic_quality_−ε1/ε2_at_633_nm": 0.09, "colour_CIELAB": {"L*": 77, "a*": 3, "b*": 2, "C*": 3}, "sunlight_absorbed_by_an_opaque_piece_percent": 42, "daylight_through_a_10_nm_film_percent": 26, "width_of_hyperbolic_range_eV": 0.0, "absorption_of_a_small_sphere_in_water_um2_per_um3": {"400 to 700 nm": 15, "700 to 1350 nm": 5.2}, "mean_interband_ε2_from_800_to_2500_nm": 42}, "structure": {"cell": {"a": 3.151, "c": 11.566}, "sites": [["Hf", "2g", 0, 0, 0.3498], ["Hf", "2h", 0.5, 0.5, 0.1657], ["Mn", "1a", 0, 0, 0], ["Cu", "1d", 0.5, 0.5, 0.5]], "relaxed_in": "r²SCAN", "starting_structure": "a calculated one from the Alexandria database"}, "ground_state": {"method": "r²SCAN", "program": "dft", "energy_above_hull_meV_per_atom": 52, "magnetic_order": "ferromagnetic"}, "notes_on_the_results": {"notes": ["The free electrons' plasma energy is 3.46 eV (3.9 across c and 2.4 along c). The plasmon is given for light polarised across c, where the crystal conducts best. That polarisation's ε₁ first rises through zero at 1.99 eV, but with an ε₂ of 18 that is too damped to count as a plasmon. The lowest zero that is sharp, or has little loss, is the plasmon at 16.31 eV.", "For light polarised across c, the ε₂ of the transitions between bands is already over 1 at 0.3 eV, the lowest energy that is looked at, so no onset is given. A clear window, in which it stays under 1 just above the plasmon, is looked for only where the plasmon lies under 5 eV.", "At 633 nm, depending on the polarisation, it reflects 52% across c and 60% along c, a contrast of 8 points.", "The absorption of a small sphere of it in water has no strong, clear peak between 0.5 and 5 eV, but rises to 51 μm² per μm³ by 5 eV. The sphere's plasmon needs ε₁ near −3.5 and a small ε₂.", "From 2.00 eV to 3.14 eV, ε₁ is negative for one polarisation and positive for another, and that is the widest of several such stretches. But to count as hyperbolic it has to be larger in size than ε₂ in both, and no such range is 0.05 eV wide. Within that stretch it comes nearest at 2.76 eV, where ε is 2.2 + 16i across c and −2.3 + 16i along c."]}, "run_times": {"this_property": ["r²SCAN single point with independent-particle optics (6 atoms, 968 k-points, 484-point k-mesh for the optics, 131 bands, k·p interpolation between the k-points, spin-polarised): 5.7 min on 4 vCPUs (Intel Xeon)."]}}